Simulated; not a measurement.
{"formula": "BaSe", "space_group": "Fm-3m", "property": "lattice thermal conductivity", "of": {"temperature_K": 600}, "method": {"name": "the phonons' Boltzmann equation with three-phonon, four-phonon and isotope scattering, and wave-like tunnelling between branches, on forces from r²SCAN+rVV10", "program": "The DFT code, phono3py 4.13 and FourPhonon 1.3, with our own scripts for the force constants", "known_error": "In our test of r²SCAN near 300 K on 44 crystals that are bonded in three dimensions, it lay typically 13% above single crystals' measured values and 50% above polycrystals', and one in ten was off by a factor of 2."}, "notes": ["The conductivity is a mean over directions, for the perfect lattice as it is at 0 K, whether or not that survives to this temperature.", "The force constants were fitted to the forces in 72 randomly displaced supercells, with Born charges found by perturbation theory with r²SCAN.", "The strongest bonds set the cubic forces' share, which says little of a loosely held atom.", "The carriers' medians are weighted by the heat that each mode carries, and that of the free path needn't be the product of the other two. These medians follow whichever modes still carry the heat, so more scattering can raise them.", "Branches are counted from the lowest at each wavevector.", "The phonons' mesh has 9,261 wavevectors, and a listed mode's share of the heat is that of all its equivalent wavevectors together. The modes nearest Γ also stand for the longer waves that the mesh misses, so their shares, and those of the lowest frequencies, depend on the mesh. The four-phonon rates are sampled at random, so the lifetime and share of a mode that is scattered mostly that way can be far off.", "Tunnelling between branches is in the conductivity, and is left out of the shares of the heat and of the medians.", "The grains' walls are taken to scatter every phonon.", "Wavevectors q are in the reciprocal axes of the conventional cell.", "The remaining notes are on the crystal's structure and ground state.", "The gap in r²SCAN+rVV10 is typically 20 to 30% too narrow, by our tests."], "values": {"conductivity_W_per_m_K": 4.1, "isotopically_pure_conductivity_W_per_m_K": 4.2, "conductivity_in_100_nm_grains_W_per_m_K": 3.1, "frequency_below_which_heat_is_carried_in_100_nm_grains_cm-1": {"50%": 64, "90%": 97}, "percent_of_heat_by_the_lowest_three_branches_in_100_nm_grains": 94, "lattice_thermal_diffusivity_mm2_per_s": 3.6, "isochoric_heat_capacity_MJ_per_m3_K": 1.14, "heat_carriers": {"median_free_path_nm": 18, "median_speed_km_per_s": 1.8, "median_lifetime_ps": 8.9, "percent_of_heat_capacity_that_carries_half_the_heat": 7.5}, "frequency_below_which_heat_is_carried_cm-1": {"50%": 59, "90%": 95}, "percent_of_heat_by_frequency_cm-1": {"0 to 20": 15, "20 to 40": 15, "40 to 60": 22, "60 to 80": 28, "80 to 100": 14, "100 to 120": 3, "over 120": 4}, "percent_of_heat_by_branch": {"1": 38, "2": 28, "3": 29, "4": 1, "5": 1, "6": 3}, "modes_that_carry_the_most_heat": [{"branch": 3, "at": "q = (1/21, 1/21, 1/21)", "equivalent_wavevectors": 8, "frequency_cm-1": 15, "speed_km_per_s": 3.5, "lifetime_ps": 150, "percent_of_heat": 4.1}, {"branch": 1, "at": "q = (2/21, 2/21, 0)", "equivalent_wavevectors": 12, "frequency_cm-1": 12, "speed_km_per_s": 1.8, "lifetime_ps": 300, "percent_of_heat": 2.4}, {"branch": 2, "at": "q = (2/21, 0, 0)", "equivalent_wavevectors": 6, "frequency_cm-1": 9, "speed_km_per_s": 1.8, "lifetime_ps": 420, "percent_of_heat": 2.0}, {"branch": 1, "at": "q = (2/21, 0, 0)", "equivalent_wavevectors": 6, "frequency_cm-1": 9, "speed_km_per_s": 1.8, "lifetime_ps": 420, "percent_of_heat": 2.0}, {"branch": 1, "at": "q = (4/21, 2/21, 0)", "equivalent_wavevectors": 24, "frequency_cm-1": 19, "speed_km_per_s": 1.7, "lifetime_ps": 130, "percent_of_heat": 1.6}, {"branch": 1, "at": "q = (5/21, 1/7, 1/21)", "equivalent_wavevectors": 48, "frequency_cm-1": 26, "speed_km_per_s": 2.0, "lifetime_ps": 21, "percent_of_heat": 0.7}, {"branch": 1, "at": "q = (2/7, 2/21, 0)", "equivalent_wavevectors": 24, "frequency_cm-1": 26, "speed_km_per_s": 1.6, "lifetime_ps": 66, "percent_of_heat": 0.7}, {"branch": 2, "at": "q = (1/7, 1/21, 1/21)", "equivalent_wavevectors": 24, "frequency_cm-1": 17, "speed_km_per_s": 2.5, "lifetime_ps": 22, "percent_of_heat": 0.6}], "heat_capacity_weighted_anharmonic_linewidth_percent_of_frequency": 2.7, "that_linewidth_without_four_phonon_scattering_percent": 1.0, "cubic_forces_at_classical_thermal_displacements_percent_of_harmonic": 27, "four_phonon_percent_of_heat_carrying_phonons_scattering": 27, "tunnelling_percent_of_conductivity": 1}, "structure": {"cell": {"a": 6.609}, "sites": [["Ba", "4a", 0, 0, 0], ["Se", "4b", 0.5, 0.5, 0.5]], "relaxed_in": "r²SCAN+rVV10", "starting_structure": "a measured one from the Crystallography Open Database"}, "ground_state": {"method": "r²SCAN+rVV10", "program": "dft", "energy_above_hull_meV_per_atom": 0, "magnetic_order": "none"}, "notes_on_the_results": {"notes": ["The conductivity would be 56% higher without four-phonon scattering, and 4% lower in the relaxation-time approximation. The rise without four-phonon scattering is more than those collisions' share suggests, partly since it rests on modes with little other scattering, which are sampled coarsely.", "Our own correction for the longest sound waves, which phono3py's mesh samples poorly, gives 4% of the conductivity.", "By the fitted force constants, the lowest optical mode at Γ is 111 cm⁻¹, with 63% of its kinetic energy on Se and 37% on Ba; and the lowest mode of the waves that double the cell, at X, is 53 cm⁻¹, moving the atoms mostly across the wavevector, with 63% of its kinetic energy on Ba and 37% on Se.", "A separate calculation of its harmonic spectrum, by frozen waves, found no imaginary mode at its own wavevectors."]}, "run_times": {"this_property": ["Drawing of randomly displaced supercells: 1 s on 4 vCPUs (AMD EPYC).", "r²SCAN+rVV10 single point, 30 runs: from 8 s (28 atoms, 2×2×2 k-mesh) to 22 s (28 atoms, 12 k-points) on 16 vCPUs (AMD EPYC), summing to 6.2 min.", "r²SCAN+rVV10 single point, 46 runs: from 15 s (16 atoms, 12 k-points) to 29 s (18 atoms, 16 k-points) on 4 vCPUs (AMD EPYC), summing to 16 min.", "r²SCAN DFPT permittivity and Born charges with their ground state (2 atoms, 6×6×6 k-mesh, further k-points of its own for the field's response): 9 s on 4 vCPUs (AMD EPYC).", "phono3py and FourPhonon, phonon Boltzmann transport with three-phonon scattering and randomly sampled four-phonon processes, after a fit of force constants to given forces (2 atoms, 9,261 three-phonon q-points): 98 s on 16 vCPUs (AMD EPYC).", "Together these used 3.2 vCPU-hours."]}}